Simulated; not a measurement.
{"formula": "SrNi3Zn6", "space_group": "R3m", "property": "electric field gradients and quadrupole couplings", "method": {"name": "r²SCAN", "program": "our DFT code", "known_error": "In our tests on 74 crystals, 83 quadrupole couplings of various elements lay typically 10% from the measured ones, and within 25% four times in five, though small ones can be far off."}, "notes": ["The gradients are for atoms at rest. Vzz is the tensor's principal value of largest size. A coupling is the size of eQVzz/h, for the isotope's tabulated quadrupole moment Q (Stone, IAEA, INDC(NDS)-0833, 2021). A site's number counts its element's sites in the structure's order."], "caution": "Some of these results are doubtful; see the notes after them.", "structure": {"cell": {"a": 5.264, "c": 19.108}, "sites": [["Sr", "3a", 0, 0, 0], ["Ni", "3a", 0, 0, 0.1438], ["Ni", "3a", 0, 0, 0.3389], ["Ni", "3a", 0, 0, 0.6715], ["Zn", "9b", 0.1675, 0.8325, 0.4443], ["Zn", "9b", 0.1687, 0.8313, 0.2374]], "relaxed_in": "r²SCAN", "starting_structure": "a calculated one from the Alexandria database"}, "values": {"sites": {"Sr": {"Vzz_1e21_V_per_m2": 7.92, "asymmetry": 0.0, "isotope": "87Sr", "quadrupole_coupling_size_MHz": 58.4, "highest_NQR_line_MHz": 9.74}, "Ni1": {"Vzz_1e21_V_per_m2": 0.66, "asymmetry": 0.0, "isotope": "61Ni", "quadrupole_coupling_size_MHz": 2.58, "highest_NQR_line_MHz": 1.29}, "Ni2": {"Vzz_1e21_V_per_m2": 0.36, "asymmetry": 0.0, "isotope": "61Ni", "quadrupole_coupling_size_MHz": 1.41, "highest_NQR_line_MHz": 0.707}, "Ni3": {"Vzz_1e21_V_per_m2": 0.42, "asymmetry": 0.0, "isotope": "61Ni", "quadrupole_coupling_size_MHz": 1.66, "highest_NQR_line_MHz": 0.832}, "Zn1": {"Vzz_1e21_V_per_m2": 2.24, "asymmetry": 0.13, "Vzz_axis": "at 32° to its shortest bond (to Ni)", "isotope": "67Zn", "quadrupole_coupling_size_MHz": 6.6, "highest_NQR_line_MHz": 1.97}, "Zn2": {"Vzz_1e21_V_per_m2": 7.19, "asymmetry": 0.83, "Vzz_axis": "at right angles to c", "isotope": "67Zn", "quadrupole_coupling_size_MHz": 21.2, "highest_NQR_line_MHz": 5.77}}}, "ground_state": {"method": "r²SCAN", "program": "our DFT code", "energy_above_hull_meV_per_atom": 112, "magnetic_order": "none"}, "notes_on_the_results": {"notes": ["The gradient at Ni1, Ni2 and Ni3 is less sure than the known error says. In our repeats of gradients over 0.3 × 10²¹ V/m² that passed our other checks, our DFT code's and VASP's sizes differed by over a quarter at 17 of 48 sites of Ni and 12 of 44 of Ir, against 4% of all others.", "At Sr, Ni1, Ni2 and Ni3, a coarser mesh of k-points may change the gradient by up to a quarter, or by 0.04 × 10²¹ V/m² where it is small.", "Where the asymmetry is near 1, Vzz's sign and axis say little."]}, "run_times": {"this_property": ["Our DFT code, r²SCAN single point with electric field gradients, 2 runs (10 atoms): 44 s (1,600 k-points) and 62 s (2,560 k-points) on 16 vCPUs (Intel Xeon)."]}}